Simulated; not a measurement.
{"formula": "Sc4W2Al3C3", "space_group": "C2/c", "property": "plasma frequency and Fermi velocity", "method": {"name": "r²SCAN", "program": "The DFT code and BoltzTraP2 26.3.1", "known_error": "In our tests on 28 metals, its plasma frequencies missed the measured ones by 13% in the median and were mostly too high, most of all in the magnets Fe and FeSn, at 1.7 and 2.6 times the measured."}, "notes": ["BoltzTraP2 interpolated the bands from 1214 irreducible k-points. The sums over the Fermi surface are at 300 K, without spin–orbit coupling. The plasma frequency is Drude's, unscreened. All electrons are taken to have one mean free path λ, which isn't calculated. Correlations that make electrons heavier are left out."], "structure": {"cell": {"a": 9.615, "b": 5.597, "c": 14.164, "beta": 103.53}, "sites": [["Sc", "8f", 0.1144, 0.0728, 0.0926], ["Sc", "8f", 0.2134, 0.0898, 0.4072], ["W", "8f", 0.0623, 0.4123, 0.9252], ["Al", "4e", 0, 0.8592, 0.25], ["Al", "8f", 0.1389, 0.4448, 0.2481], ["C", "4c", 0.25, 0.25, 0], ["C", "8f", 0.0789, 0.2633, 0.4999]], "relaxed_in": "r²SCAN", "starting_structure": "a calculated one from the Open Quantum Materials Database"}, "values": {"plasma_frequency_eV": 3.01, "rms_fermi_velocity_1e5_m_per_s": 3.68, "resistivity_times_mean_free_path_1e-16_ohm_m2": 21.8, "lowest_plasma_frequency_eV": 1.5, "highest_plasma_frequency_eV": 3.59, "resistivity_times_mean_free_path_along_best_axis_1e-16_ohm_m2": 15.3, "resistivity_times_mean_free_path_along_worst_axis_1e-16_ohm_m2": 70.0}, "ground_state": {"method": "r²SCAN", "program": "dft", "energy_above_hull_meV_per_atom": 0, "magnetic_order": "none"}, "notes_on_the_results": {"notes": ["The plasma frequency is 3.59 eV along a, 3.47 along b and 1.50 normal to the ab plane, with a root mean square of 3.01. On their own k-mesh, these sums have 0.40 states per eV and atom at the Fermi level.", "The resistivity times λ is 15.3 × 10⁻¹⁶ Ω m² along a, 17.1 along b and 70.0 normal to the ab plane, with a harmonic mean of 21.8."]}, "run_times": {"this_property": ["r²SCAN single point with band energies, 8 runs (24 atoms, 144 k-points): from 13 s (bands at 61 k-points) to 48 s (bands at 320 k-points) on 16 vCPUs (AMD EPYC), summing to 4.7 min.", "BoltzTraP2, band interpolation and Boltzmann transport, 4 runs (24 atoms, 7 bands): from 2 s (61 irreducible k-points) to 6 s (1,214 irreducible k-points) on 4 vCPUs (AMD EPYC), summing to 14 s.", "Together these used 76 vCPU-minutes."]}}